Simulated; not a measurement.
{"formula": "Cu2MgO4", "space_group": "I4_1/a", "property": "Seebeck coefficient against doping and temperature", "of": {"carriers": "holes"}, "method": {"name": "Boltzmann equation at a constant relaxation time, on r²SCAN's bands with spin–orbit coupling", "program": "The DFT code and BoltzTraP2 26.3.1", "known_error": "In our tests on 18 doped crystals with gaps under 1 eV in r²SCAN, it missed 76 measured coefficients by 24 μV/K in the median, and nine in ten by under 100."}, "notes": ["BoltzTraP2 interpolated the bands from 105 k-points that symmetry leaves distinct, and misses further points near the edges by about 1 meV.", "Each mass is that of one parabolic band with as many holes and the same conductivity or Seebeck coefficient. Those are of the holes alone, and count the undoped crystal's own among them.", "The values without an axis are for grains of all orientations side by side.", "While one sign of carrier conducts, the coefficient depends on how the relaxation time changes with energy, and not on its length. The second set of values has scattering in proportion to the density of states, which in doped crystals missed measurements by more, nearly always falling short, and sometimes had the wrong sign.", "Doping only moves the Fermi level in the static crystal's bands, which is crude at 10²¹ per cm³. Phonon drag and polarons are left out, and whether the crystal can be so doped or so heated isn't calculated.", "The remaining notes are on the crystal's structure and ground state.", "In our tests on oxides and fluorides of Cu or Ag that is beyond divalent, the gap in r²SCAN was typically 45 to 65% narrower than HSE06's, which may itself be too wide."], "caution": "Some of these results are doubtful; see the notes after them.", "values": {"net_doping_per_cm3": [1e+18, 1e+19, 1e+20, 1e+21], "seebeck_coefficient_microvolt_per_K": {"300 K": [784, 586, 388, 196], "600 K": [755, 635, 437, 238], "900 K": [-331, 183, 458, 269]}, "seebeck_coefficient_with_scattering_by_density_of_states_microvolt_per_K": {"300 K": [723, 525, 329, 150], "600 K": [221, 605, 416, 222], "900 K": [-538, -445, 376, 257]}, "seebeck_coefficient_by_axis_microvolt_per_K": {"a": {"300 K": [794, 596, 398, 207], "600 K": [749, 645, 448, 249], "900 K": [-347, 158, 467, 278]}, "c": {"300 K": [768, 570, 372, 179], "600 K": [766, 613, 415, 215], "900 K": [-277, 253, 438, 245]}}, "conductivity_over_relaxation_time_1e18_per_ohm_m_s": {"300 K": [0.0055, 0.055, 0.54, 5.0], "600 K": [0.0038, 0.036, 0.36, 3.4], "900 K": [0.055, 0.047, 0.27, 2.6]}, "conductivity_over_relaxation_time_by_axis_1e18_per_ohm_m_s": {"a": {"300 K": [0.0051, 0.05, 0.5, 4.7], "600 K": [0.0039, 0.037, 0.36, 3.5], "900 K": [0.063, 0.052, 0.29, 2.8]}, "c": {"300 K": [0.0063, 0.063, 0.62, 5.6], "600 K": [0.0037, 0.036, 0.36, 3.3], "900 K": [0.038, 0.038, 0.24, 2.3]}}, "undoped_seebeck_coefficient_microvolt_per_K": {"600 K": -477, "900 K": -376}, "undoped_seebeck_coefficient_with_scattering_by_density_of_states_microvolt_per_K": {"600 K": -782, "900 K": -535}, "undoped_seebeck_coefficient_by_axis_microvolt_per_K": {"a": {"600 K": -527, "900 K": -388}, "c": {"600 K": -298, "900 K": -334}}, "undoped_conductivity_over_relaxation_time_1e18_per_ohm_m_s": {"600 K": 0.0019, "900 K": 0.06}, "undoped_conductivity_over_relaxation_time_by_axis_1e18_per_ohm_m_s": {"a": {"600 K": 0.0022, "900 K": 0.069}, "c": {"600 K": 0.0012, "900 K": 0.041}}, "undoped_carriers_of_each_sign_per_cm3": {"600 K": 1.1e+17, "900 K": 3.7e+18}, "fermi_level_below_the_valence_band_top_eV": {"300 K": [-0.18, -0.12, -0.06, 0.01], "600 K": [-0.41, -0.29, -0.17, -0.05], "900 K": [-0.55, -0.47, -0.3, -0.12]}, "conductivity_mass_in_electron_masses": {"300 K": [5.1, 5.1, 5.2, 5.6], "600 K": [7.8, 7.8, 7.8, 8.2], "900 K": [10, 10, 10, 11]}, "seebeck_mass_in_electron_masses": {"300 K": [9.5, 9.5, 9.5, 9.3], "600 K": [7.0, 7.0, 7.0, 6.6], "900 K": [5.9, 5.9, 5.9, 5.7]}, "highest_power_factor_over_relaxation_time_1e10_W_per_m_K2_s": {"300 K": 19, "600 K": 19, "900 K": 19}, "doping_at_that_power_factor_per_cm3": {"300 K": 1e+21, "600 K": 1e+21, "900 K": 1e+21}, "seebeck_coefficient_at_that_power_factor_microvolt_per_K": {"300 K": 196, "600 K": 238, "900 K": 269}, "gap_of_these_bands_eV": 0.92}, "structure": {"origin_choice": 2, "cell": {"a": 5.368, "c": 9.313}, "sites": [["Cu", "8c", 0, 0, 0], ["Mg", "4b", 0, 0.25, 0.625], ["O", "16f", 0.1569, 0.0468, 0.8272]], "relaxed_in": "r²SCAN", "starting_structure": "a calculated one from the Materials Project"}, "ground_state": {"method": "r²SCAN", "program": "dft", "energy_above_hull_meV_per_atom": 12, "magnetic_order": "none"}, "notes_on_the_results": {"notes": ["The undoped crystal's own electrons and holes change the coefficient by 10 μV/K or more up to 10¹⁸ per cm³ at 600 K and up to 10¹⁹ at 900 K, and the second set's often at heavier doping and lower temperature too. Those values, of which some even have their sign reversed, hang on the gap, and on giving electrons and holes the same relaxation time. r²SCAN usually makes a gap too narrow.", "The holes are so heavy that they may hop rather than move in bands, which the calculation assumes.", "The bands have a gap of 0.92 eV, against a gap of 0.92 eV without spin–orbit coupling.", "Within 0.3 eV of their top, the valence bands have maxima at a point near k = (0.15, 0.49, 0) (4 valleys), at the zone-boundary point k = (0, 0, 1) (one valley, 0.21 eV lower) and at a point near k = (0, 0, 0.33) (2 valleys, 0.24 eV lower). Here k is in the reciprocal axes of the conventional cell. Valleys with a barrier of under 15 meV between them count as one.", "The undoped values hang on the gap, and the coefficient above all on the assumption that electrons and holes have the same relaxation time. At 300 K the gap is too wide for the sums to give them.", "The highest power factor is sought among the dopings of 10¹⁷ to 10²¹ per cm³ that give the coefficient the carriers' own sign, and leave the Fermi level within 0.5 eV of the gap. At 300, 600 and 900 K it is still rising at one of those limits.", "The remaining notes are on the crystal's structure and ground state.", "The crystal's relaxation moved far from the starting structure."]}, "run_times": {"this_property": ["r²SCAN+SOC single point with band energies, 2 runs (14 atoms, 128 k-points): 15 s (bands at 48 k-points) and 22 s (bands at 97 k-points) on 16 vCPUs (AMD EPYC).", "BoltzTraP2, band interpolation and Boltzmann transport (14 atoms, 14 bands, 105 irreducible k-points): 8 s on 4 vCPUs (Intel Xeon).", "BoltzTraP2, band interpolation and search for valleys (14 atoms, 14 bands, 105 irreducible k-points): 2 s on 4 vCPUs (Intel Xeon).", "Together these used 11 vCPU-minutes."]}}